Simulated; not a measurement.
{"material": "amorphous InGaZnO₄", "defect": "Hf in place of In", "method": "These results are calculated by density functional theory, in the hybrid HSE06 unless a key names another functional. The film is modelled by 6 periodic cells, with no surface, which were chosen from 8 for a low energy and a wide gap. First the learned potential PET-MAD-S 1.6 quenched them from the melt at about 60 K/ps, with springs to keep hot anions from pairing. r²SCAN then aged each by keeping whichever of over 100 local disturbances lowered it, and r²SCAN+rVV10 relaxed it to zero stress. Plain r²SCAN then relaxed its atoms once more. Each site is a random In atom of a cell. The film only relaxes about the defect, and isn't melted or annealed with it, so an impurity that was there during growth may be bonded otherwise. Our plane-wave PAW DFT code relaxed each charge at fixed volume and spin, first in r²SCAN (500 eV) from distorted starts and from the neighbouring charges' structures, and then in HSE06 (450 eV) from the best of those, at the k-point (¼, ¼, ¼), with Γ too for the band edges. Spin–orbit coupling and zero-point motion are left out. Charged cells have Kumagai and Oba's correction, and vertical levels that of Gake et al., both in our own code, with the film's dielectric constants from perturbation theory in r²SCAN, at Γ in one to three of its cells.", "known_error": "In our tests, mostly on vacancies, H and main-group guests in oxides and nitrides, a site's thermodynamic level in HSE06 moved by 0.05 eV in VASP at the same structures (root mean square), by 0.2 in a cell four times as large, and by 0.2 with 60% more starts, which moved a mean of six sites by 0.1. Most hardly moved, and a few by 1 eV or more. Those starts moved HSE06's vertical levels by 0.4 eV, and formation energies in both HSE06 and r²SCAN by 0.2, apart from two sites in Si₃N₄. Where we compared them, HSE06's gaps of such cells lay from about 1.5 eV under measured ones (SiO₂ and AlN) to about 1 over (Nb₂O₅), so whether a level near an edge is in a real film's gap isn't settled.", "check_against_measurements": "In HSE06, eleven vertical levels in amorphous oxides were 0.9 eV from measured absorption, photoemission and detrapping energies (root mean square), which misses our bar of 0.6, though an absorption also has the attraction that these leave out. The error in a change was 1.2 eV, against 2.1 for predicting none. HSE06's thermodynamic levels in two silicate glasses failed against redox potentials in melts: under 80% of pairs were in order, and changes were worse than predicting none. A melt compensates each charge and these cells don't, and the errors follow the defect's charge, by about 1 eV for each unit.", "definitions": "A level is the Fermi level at which two relaxed charges are equal in energy, whatever barrier lies between them. A vertical level keeps the atoms of its first charge, and has no attraction between electron and hole. Each method's edges are its own highest filled and lowest empty levels of the same cell with nothing added. They can be tail states, and they and the film's own traps can lie on the miscoordinated atoms that a fast quench leaves. U is the level at which a charge gains an electron less that at which it loses one. It is given only at sites where every carrier is on or beside the defect, and the spin on the Hf changes in both steps with no bond between anions made or broken, so its mean needn't be the difference of the mean levels. A carrier counts as spread if under about half of it lies in a sphere of 15 atoms' volume. So small a cell can't hold a shallow, hydrogen-like state. A state with no unpaired electron is spin-restricted. Each method has its own state of each charge, which is the lowest that it found, except that one with a spread carrier has to be 0.7 eV lower to count, and one with a carrier trapped elsewhere 0.5 eV. Charges that weren't tried can be lower, as the film itself can trap further carriers. A bond is any contact within 0.45 Å of the covalent radii's sum that no third atom bridges at over 80°. Formation energies have the Fermi level at the method's own valence edge, and exchange atoms with hcp Hf and tetragonal In. They leave out what the glass itself gained, where undoing the defect shows a gain. If the Hf held all the change, its formal valence would be the charge plus 3. An atom's spin or share is that in its Voronoi cell.", "charges_tried": ["+1", "0", "−1"], "site": "1 of 6", "place_angstrom": [2.75, 7.51, -0.29], "bonds_of_the_In_that_was_there_in_r2scan": "O at 2.14, O at 2.16, O at 2.17, O at 2.17, O at 2.19, O at 2.26 Å", "the_host_cells_atoms_by_number_of_bonds_in_r2scan": {"Ga": {"4": 6, "5": 8, "6": 1}, "In": {"5": 6, "6": 9}, "O": {"2": 1, "3": 20, "4": 38, "5": 1}, "Zn": {"4": 11, "5": 3, "6": 1}}, "structure_before_relaxing_made_from_the_r2scan_host": {"lattice_angstrom": [[10.942, -0.154, -0.306], [-0.154, 10.827, 0.158], [-0.302, 0.157, 10.75]], "positions_angstrom": {"Ga1": [3.92, 10.62, 8.98], "Ga2": [4.67, 2.75, 1.48], "Ga3": [8.18, 0.43, 5.32], "Ga4": [5.01, 9.77, 6.33], "Ga5": [0.41, 10.18, 9.8], "Ga6": [4.98, 7.7, 8.51], "Ga7": [7.88, 6.59, 10.1], "Ga8": [2.89, 10.76, 1.01], "Ga9": [5.82, 5.01, 3.67], "Ga10": [0.45, 5.38, 10.34], "Ga11": [8.26, 3.6, 6.56], "Ga12": [8.92, 6.56, 2.73], "Ga13": [6.26, 7.88, 3.9], "Ga14": [7.44, 6.81, 6.64], "Ga15": [8.37, 9.06, 1.46], "In16": [-0.2, 1.94, 5.29], "In17": [5.55, 2.37, 5.08], "In18": [5.66, 10.84, 2.97], "In19": [5.35, 5.43, 0.11], "In20": [1.69, 7.91, 7.05], "In21": [1.86, 0.28, 6.72], "In22": [2.35, 1.67, 3.27], "In23": [3.07, 6.03, 2.58], "In24": [0.12, 4.09, 2.6], "In25": [2.45, 4.02, 5.53], "In26": [0.57, 8.9, 2.4], "In27": [7.82, 9.44, 8.82], "In28": [8.68, 3.73, 10.2], "In29": [10.15, 1.23, 0.97], "O30": [9.84, 9.07, 9.24], "O31": [10.08, 5.34, 3.38], "O32": [4.79, 6.64, 4.02], "O33": [7.09, 9.92, 10.76], "O34": [3.82, 6.34, 9.24], "O35": [3.52, 3.52, 7.54], "O36": [9.29, 3.31, 8.1], "O37": [1.39, 9.42, 11.23], "O38": [9.79, 8.13, 3.26], "O39": [4.58, 4.26, 5.17], "O40": [9.6, 5.67, 9.81], "O41": [1.33, 4.12, 9.21], "O42": [6.87, 3.57, 4.03], "O43": [8.33, 0.29, 7.45], "O44": [0.33, 1.56, 7.42], "O45": [2.93, 1.9, 1.26], "O46": [1.66, 6.07, 0.93], "O47": [4.3, 7.04, 1.15], "O48": [4.81, 9.42, 4.46], "O49": [6.53, 3.07, 7.01], "O50": [3.78, 11.0, 7.17], "O51": [2.11, 4.25, 3.4], "O52": [8.77, 2.26, 5.42], "O53": [2.21, -0.34, 2.62], "O54": [9.93, 10.03, 1.48], "O55": [2.04, 1.89, 5.3], "O56": [8.43, 5.36, 6.09], "O57": [6.29, 0.52, 5.81], "O58": [7.02, 4.96, 10.36], "O59": [2.82, 0.84, 9.75], "O60": [5.72, 6.28, 7.21], "O61": [6.14, 7.41, 10.08], "O62": [4.22, 3.69, 10.53], "O63": [6.76, 8.94, 2.45], "O64": [2.45, 5.96, 6.43], "O65": [1.06, 6.87, 9.0], "O66": [7.18, 8.17, 5.47], "O67": [4.83, 4.52, 2.15], "O68": [5.95, 9.24, 7.88], "O69": [6.26, 1.79, 1.43], "O70": [7.18, 6.3, 3.23], "O71": [4.48, 1.68, 3.42], "O72": [1.47, 9.47, 5.53], "O73": [0.13, 1.08, 10.25], "O74": [8.47, 7.42, 11.72], "O75": [7.66, 0.65, 3.5], "O76": [-0.36, 7.47, 6.56], "O77": [9.75, 10.63, 5.23], "O78": [3.97, 8.96, 9.68], "O79": [1.44, 9.65, 8.36], "O80": [11.18, 1.84, 2.84], "O81": [5.44, 1.08, 9.13], "O82": [4.58, 10.18, 1.33], "O83": [0.31, 4.06, 5.92], "O84": [2.0, 7.68, 3.3], "O85": [8.15, 7.33, 8.29], "O86": [9.11, 3.06, 1.6], "O87": [3.84, 8.24, 6.88], "O88": [8.72, 1.49, -0.64], "O89": [0.32, 3.55, 0.58], "Zn90": [0.23, 3.51, 7.78], "Zn91": [1.79, 2.4, -0.31], "Zn92": [9.68, 1.3, 8.42], "Zn93": [5.19, 4.44, 7.19], "Zn94": [7.72, 2.47, 2.73], "Zn95": [6.65, 0.99, 10.67], "Zn96": [2.66, 5.19, 8.29], "Zn97": [6.65, 1.21, 7.69], "Zn98": [10.31, 8.85, 5.02], "Zn99": [5.57, 8.6, 0.63], "Zn100": [10.29, 5.62, 5.32], "Zn101": [4.0, 2.49, 9.1], "Zn102": [2.89, 9.17, 4.14], "Zn103": [4.2, 6.64, 5.83], "Zn104": [10.15, 7.34, 8.29], "Hf105": [2.75, 7.51, -0.29]}}, "gap_in_hse06_ev": 2.77, "gap_in_r2scan_ev": 1.57, "levels": [{"charges": "+1/0", "above_valence_edge_in_hse06_ev": null, "below_conduction_edge_in_hse06_ev": null, "notes_on_hse06": ["Here there is no value, as a carrier is spread over the cell at charge 0."]}, {"charges": "0/−1", "above_valence_edge_in_hse06_ev": null, "below_conduction_edge_in_hse06_ev": null, "notes_on_hse06": ["Here there is no value, as a carrier is spread over the cell at charge 0 and −1."]}], "states_in_hse06": [{"charge": "+1", "unpaired_electrons": 0, "lowest_of_the_charges_tried_at_fermi_levels": "throughout the gap", "formation_energy_in_r2scan_ev": -7.02, "correction_included_in_hse06_ev": 0.25, "bonds_of_the_added_Hf": "O at 2.06, O at 2.08, O at 2.08, O at 2.08, O at 2.13, O at 2.17 Å", "unpaired_electrons_tried_in_either_method": [0], "starts": {"HSE06": 1, "r²SCAN": 7}, "largest_force_ev_per_angstrom": 0.019, "relaxed_positions_of_atoms_that_moved_over_0.15_angstrom": {"In20": [1.61, 7.97, 6.85], "In26": [0.49, 9.11, 3.16], "O37": [1.56, 9.42, 11.07], "O38": [9.59, 8.09, 3.36], "O46": [1.81, 6.08, 0.81], "O48": [4.96, 9.39, 4.48], "O54": [9.98, 10.02, 1.67], "O66": [7.44, 8.08, 5.44], "O72": [1.54, 9.53, 5.32], "Zn98": [9.42, 8.65, 5.24], "Zn102": [3.1, 9.12, 4.04]}}, {"charge": "0", "unpaired_electrons": 1, "carriers": "some spread over the cell", "bonds_of_the_added_Hf": "O at 2.05, O at 2.07, O at 2.08, O at 2.08, O at 2.13, O at 2.17 Å", "atoms_with_most_spin": [{"atom": "In26", "spin": 0.03, "from_the_added_atom_angstrom": 4.5, "bonds": "O at 2.11, O at 2.11, O at 2.15, O at 2.17, O at 2.41 Å"}], "unpaired_electrons_tried_in_either_method": [1], "starts": {"HSE06": 2, "r²SCAN": 9}, "largest_force_ev_per_angstrom": 0.011, "relaxed_positions_of_atoms_that_moved_over_0.15_angstrom": {"In20": [1.61, 7.97, 6.84], "In26": [0.49, 9.12, 3.19], "O37": [1.57, 9.42, 11.07], "O38": [9.57, 8.09, 3.36], "O46": [1.81, 6.09, 0.81], "O48": [4.96, 9.39, 4.48], "O54": [9.99, 10.01, 1.67], "O66": [7.42, 8.08, 5.44], "O72": [1.54, 9.53, 5.32], "Zn98": [9.41, 8.64, 5.25], "Zn102": [3.1, 9.12, 4.04]}}, {"charge": "−1", "unpaired_electrons": 0, "carriers": "some spread over the cell", "bonds_of_the_added_Hf": "O at 2.05, O at 2.07, O at 2.08, O at 2.08, O at 2.13, O at 2.17 Å", "other_minima": [{"uncorrected_energy_over_this_in_hse06_ev": 0.83, "unpaired_electrons": 2}, {"uncorrected_energy_over_this_in_hse06_ev": 0.94, "unpaired_electrons": 2}], "unpaired_electrons_tried_in_either_method": [0, 2], "starts": {"HSE06": 4, "r²SCAN": 15}, "largest_force_ev_per_angstrom": 0.019, "relaxed_positions_of_atoms_that_moved_over_0.15_angstrom": {"In20": [1.61, 7.97, 6.83], "In26": [0.48, 9.12, 3.21], "O37": [1.57, 9.42, 11.07], "O38": [9.54, 8.09, 3.36], "O46": [1.81, 6.1, 0.82], "O48": [4.96, 9.4, 4.47], "O54": [10.0, 9.99, 1.66], "O66": [7.41, 8.08, 5.45], "O72": [1.53, 9.53, 5.32], "Zn98": [9.39, 8.63, 5.25], "Zn102": [3.1, 9.12, 4.03]}}]}